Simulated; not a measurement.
{"formula": "Al2SbAs", "space_group": "P-4m2", "property": "a dopant's or impurity's charge states, levels and formation energy", "of": {"defect": "interstitial Ti"}, "series": ["Guests between the atoms in Al2SbAs (P-4m2)", "Ti between the atoms in different crystals"], "results": {"r²SCAN+rVV10": {"method": {"name": "r²SCAN+rVV10 supercell at one k-point, searched from several starting structures in PBEsol, corrected for its size, and set against HSE06's band edges, with the energies of the states that are stable or nearly so from a larger supercell of 96 atoms at four k-points", "program": "VASP 6.6.1 for the supercells and the alignment of the band edges, and our DFT code for the host's permittivities, gap in HSE06 and competing phases, with our own scripts for the search, the relaxations and the size correction", "known_error": "As it's run here, against 10 measured levels of interstitials (all in Si or Ge), this method was 0.08 eV off on average, or 7% of the gap (18% at worst), where guessing mid-gap is 27% off. Any that it didn't find in the gap (2) count as at its edge. That passed our mark. The tests of the method as it's run here weren't blind: the calculation, and our rules for which values count, were refined after results on those cases had been seen, though nothing was fitted to them. Formation energies were checked only for 8 interstitial 3d metals in Si, and were 0.43 eV (16%) from measured ones on average, and mostly too low.", "formation_energies": "They are VASP's, all lowered by 0.05 eV, which is our DFT code's difference from it on single points at a charge of +1, each with its own elements. That is because VASP's PAW files here are lighter."}, "values": {"host_band_gap_in_HSE06_eV": 1.33, "stable_charges": [2, 1, 0], "further_charges_may_be_stable": true, "transition_levels": [{"charges": "+2/+1", "above_valence_band_eV": 0.46, "below_conduction_band_eV": 0.87}, {"charges": "+1/0", "above_valence_band_eV": null, "below_conduction_band_eV": null}], "formation_energy_with_fermi_level_at_valence_band_top_eV": {"+3": 1.04, "+2": 0.65, "+1": 1.1, "0": null}, "formation_energy_with_fermi_level_in_mid_gap_eV": 1.77, "growth_for_these_energies": {"favours_the_defect": "most", "chemical_potentials_from_elements_at_0_K_eV": {"Ti": -1.17}, "in_equilibrium_with": ["the phases into which the crystal would decompose, in its place", "solid TiAl₃", "solid AlAs from the Materials Project", "solid TiAs from the Materials Project"]}, "unpaired_electrons": {"+2": 2, "+1": 3}, "capture_of_a_carrier": {"check_of_the_relaxation_energy": {"method": "r²SCAN+rVV10 in VASP, on its own structures, corrected for each cell's size", "in_the_first_supercell_at_one_k_point_eV": 0.1, "in_96_atoms_with_four_k_points_eV": 0.1}, "charge_before": 2, "captures": "electron", "zero_phonon_line_eV": 0.87, "relaxation_energy_eV": 0.1, "mean_phonon_energy_meV": null, "huang_rhys_factor": null, "classical_barrier_to_nonradiative_capture_eV": null, "emission_peak_if_radiative_eV": 0.78, "emission_width_at_300_K_eV": 0.17}}, "bader_charges": {"method": "Bader's partition of r²SCAN+rVV10's density in our DFT code, on VASP's structures and spins, in units of e. They are usually much smaller than formal charges.", "by_the_cell's_charge": {"+2": {"guest": 1.16, "nearest_neighbours": [{"element": "Al", "count": 4, "mean_charge": 1.9, "in_the_perfect_crystal": 1.99}, {"element": "Sb", "count": 4, "mean_charge": -1.84, "in_the_perfect_crystal": -1.91}, {"element": "As", "count": 2, "mean_charge": -2.01, "in_the_perfect_crystal": -2.06}]}, "+1": {"guest": 0.96, "nearest_neighbours": [{"element": "Al", "count": 4, "mean_charge": 1.88, "in_the_perfect_crystal": 1.99}, {"element": "Sb", "count": 4, "mean_charge": -1.89, "in_the_perfect_crystal": -1.91}, {"element": "As", "count": 2, "mean_charge": -2.04, "in_the_perfect_crystal": -2.06}]}}}, "second_code": {"method": "Our DFT code repeated the stable states in r²SCAN+rVV10 as single points on VASP's structures and spins, with its own PAW files and its own energies of the elements. It then searched each for a lower electronic state, with the spin free and the atoms held. The structures, the band edges, any change in a larger supercell and any hydrogen-like estimate are taken from the first calculation, so those aren't checked.", "levels_above_valence_band": {"(+2/+1)": {"VASP_eV": 0.46, "dft_eV": 0.47, "difference_as_percent_of_the_gap": 1.1}}, "formation_energy_from_the_elements_in_mid_gap": {"VASP_eV": 0.65, "dft_eV": 0.6, "difference_as_percent": -8.3}, "search_by_charge": {"+2": "It found no state more than 0.05 eV lower.", "+1": "It found no state more than 0.05 eV lower."}}}, "HSE06": {"method": {"name": "HSE06 supercell at one k-point, with the atoms relaxed from where r²SCAN+rVV10 left them after a search in PBEsol, and corrected for its size, with r²SCAN+rVV10's changes of energy in a larger supercell of 96 atoms at four k-points", "program": "Our DFT code, after the semilocal runs in VASP 6.6.1, with our own scripts for the search, the relaxations and the size correction", "known_error": "As it's run here, against 9 measured levels of interstitials (all in Si or Ge), this method was 0.13 eV off on average, or 12% of the gap (28% at worst), where guessing mid-gap is 26% off. Any that it didn't find in the gap (2) count as at its edge. That missed our pass mark, since it lacked over a fifth of the levels. It gave no value for 1 more. The tests of the method as it's run here weren't blind: the calculation, and our rules for which values count, were refined after results on those cases had been seen, though nothing was fitted to them."}, "values": {"host_band_gap_eV": 1.34, "stable_charges": [2, 1, 0], "further_charges_may_be_stable": true, "transition_levels": [{"charges": "+2/+1", "above_valence_band_eV": 0.51, "below_conduction_band_eV": 0.83}, {"charges": "+1/0", "above_valence_band_eV": null, "below_conduction_band_eV": null}], "capture_of_a_carrier": {"check_of_the_relaxation_energy": {"method": "r²SCAN+rVV10 in VASP, on its own structures, corrected for each cell's size", "in_the_first_supercell_at_one_k_point_eV": 0.1, "in_96_atoms_with_four_k_points_eV": 0.1}, "charge_before": 2, "captures": "electron", "zero_phonon_line_eV": 0.83, "relaxation_energy_eV": 0.12, "mean_phonon_energy_meV": 35, "huang_rhys_factor": 3.4, "classical_barrier_to_nonradiative_capture_eV": 1.07, "emission_peak_if_radiative_eV": 0.71, "emission_width_at_300_K_eV": 0.2}}}, "DD-RSH-CAM": {"method": {"name": "DD-RSH-CAM supercell at one k-point, with the atoms relaxed from where r²SCAN+rVV10 left them after a search in PBEsol, and corrected for its size, with r²SCAN+rVV10's changes of energy in a larger supercell of 96 atoms at four k-points", "program": "Our DFT code, after the semilocal runs in VASP 6.6.1, with our own scripts for the search, the relaxations and the size correction", "known_error": "As it's run here, against 9 measured levels of interstitials (all in Si or Ge), this method was 0.23 eV off on average, or 20% of the gap (54% at worst), and mostly too high, where guessing mid-gap is 26% off. Any that it didn't find in the gap (2) count as at its edge. That missed our pass mark, since it lacked over a fifth of the levels. It gave no value for 1 more. The tests of the method as it's run here weren't blind: the calculation, and our rules for which values count, were refined after results on those cases had been seen, though nothing was fitted to them."}, "values": {"host_band_gap_eV": 1.42, "stable_charges": [2, 1, 0], "further_charges_may_be_stable": true, "transition_levels": [{"charges": "+2/+1", "above_valence_band_eV": 0.69, "below_conduction_band_eV": 0.73}, {"charges": "+1/0", "above_valence_band_eV": null, "below_conduction_band_eV": null}], "capture_of_a_carrier": {"check_of_the_relaxation_energy": {"method": "r²SCAN+rVV10 in VASP, on its own structures, corrected for each cell's size", "in_the_first_supercell_at_one_k_point_eV": 0.1, "in_96_atoms_with_four_k_points_eV": 0.1}, "charge_before": 2, "captures": "electron", "zero_phonon_line_eV": 0.73, "relaxation_energy_eV": 0.12, "mean_phonon_energy_meV": 36, "huang_rhys_factor": 3.5, "classical_barrier_to_nonradiative_capture_eV": 0.75, "emission_peak_if_radiative_eV": 0.61, "emission_width_at_300_K_eV": 0.2}}}}, "agreement": "The functionals r²SCAN+rVV10, HSE06 and DD-RSH-CAM agree that this defect can turn positive (a donor level), and that it is stable at a charge of +2, +1 and 0. A level counts here however deep it is, and needn't dope the crystal. Further charges may be stable in each. The one level that can be compared is (+2/+1): r²SCAN+rVV10, HSE06 and DD-RSH-CAM put it 35%, 38% and 49% of the way up their gaps, and differ by 14% of the gap. Levels that aren't settled in r²SCAN+rVV10, HSE06 and DD-RSH-CAM are left out of this comparison, and may differ more. These results aren't independent: the hybrids start from r²SCAN+rVV10's structures and spins, or from each other's, and try no other charge, and r²SCAN+rVV10 takes HSE06's band edges.", "formation_energy_from_the_elements_in_mid_gap": {"about": "The guest comes from its element at 0 K, and any atom that it replaces returns to its own, so no compound limits their chemical potentials. The Fermi level is in the middle of HSE06's gap, and each method has its own lowest charge there. The elements have r²SCAN's structures and magnetic orders in each method, but for weak moments and moves worth under 0.05 eV, and any change that r²SCAN found in a larger supercell is added in each. Unless it's noted otherwise, the r²SCAN and rev-vdW-DF2 values are VASP's, shifted by our DFT code's difference from it on single points in r²SCAN. The HSE06 value comes from the same code and supercells as its levels, with no dispersion forces. The rev-vdW-DF2 value comes from single points in VASP on r²SCAN's structures and spins, at each charge within 0.5 eV of the lowest in r²SCAN. HSE06's and rev-vdW-DF2's formation energies haven't been checked against measurements.", "r²SCAN+rVV10": {"program": "VASP, shifted towards our DFT code", "charge": 1, "energy_eV": 0.6}, "HSE06": {"no_value": "It isn't settled in this method."}, "rev-vdW-DF2": {"program": "VASP, shifted towards our DFT code", "charge": 1, "energy_eV": 1.02}, "agreement": {"on_the_sign": "they agree", "spread_eV": 0.42, "spread_as_percent_of_the_mean_size": 52}}, "explaining_quantities": {"about": "These are for the first supercell, and the charges that came out stable, except those whose energy is only an estimate. Each functional relaxes from the last one's structure, and stops once it's predicted to gain under 8 meV more (16 in r²SCAN, after its first step), so distances may be a few hundredths of an Å off its own minimum, or still the last one's. One k-point can split bonds that should be equal, by as much as 6% for a soft centre in a narrow gap, and so a splitting of that size doesn't show a real distortion. A guest's move off its site may be false too. Orbitals are Kohn–Sham ones at the supercell's one k-point, which misses the band edges, and count from that functional's own valence-band top with no correction for the cell's charge, so they aren't transition levels. The nearest atoms needn't all be bonded.", "host_band_edges_on_r²SCAN+rVV10's_structure_with_the_mean_potentials_aligned": {"r²SCAN+rVV10": {"valence_band_top_eV": 0.0, "conduction_band_bottom_eV": 1.02}, "HSE06": {"valence_band_top_eV": -0.25, "conduction_band_bottom_eV": 1.08}}, "host_static_permittivity_in_r²SCAN_principal_values": [11.1, 11.1, 11.2], "r²SCAN+rVV10": {"moments_and_shares": "within VASP's atomic spheres", "by_charge": {"+2": {"nearest_atoms_Å": {"Al": [2.76, 2.77, 2.81, 2.82], "As": [2.89, 2.91], "Sb": [2.93, 2.97, 2.97, 3.01]}, "largest_move_of_a_host_atom_Å": 0.2, "the_cell's_moment_μB": 2, "moment_on_the_guest_μB": 1.45, "highest_filled_orbital": {"eV": -0.06, "percent_on_the_guest": 74}, "lowest_empty_orbital": {"eV": 0.58, "percent_on_the_guest": 80}}, "+1": {"nearest_atoms_Å": {"Al": [2.74, 2.74, 2.74, 2.75], "As": [2.92, 2.92], "Sb": [2.98, 2.98, 2.99, 2.99]}, "largest_move_of_a_host_atom_Å": 0.12, "the_cell's_moment_μB": 3, "moment_on_the_guest_μB": 1.81, "highest_filled_orbital": {"eV": 0.47, "percent_on_the_guest": 77}, "lowest_empty_orbital": {"eV": 1.34, "percent_on_the_guest": 15}}}}, "HSE06": {"moments_and_shares": "Hirshfeld's and Voronoi's, in our DFT code", "by_charge": {"+2": {"nearest_atoms_Å": {"Al": [2.77, 2.78, 2.82, 2.83], "As": [2.89, 2.91], "Sb": [2.91, 2.95, 2.96, 2.99]}, "largest_move_of_a_host_atom_Å": 0.22, "the_cell's_moment_μB": 2, "moment_on_the_guest_μB": 1.55, "highest_filled_orbital": {"eV": -0.34, "percent_on_the_guest": 27}, "lowest_empty_orbital": {"eV": 1.27, "percent_on_the_guest": 40}}, "+1": {"nearest_atoms_Å": {"Al": [2.74, 2.75, 2.75, 2.75], "As": [2.91, 2.92], "Sb": [2.97, 2.97, 2.97, 2.97]}, "largest_move_of_a_host_atom_Å": 0.13, "the_cell's_moment_μB": 3, "moment_on_the_guest_μB": 1.96, "highest_filled_orbital": {"eV": 0.39, "percent_on_the_guest": 53}, "lowest_empty_orbital": {"eV": 1.69, "percent_on_the_guest": 4}}}}, "DD-RSH-CAM": {"moments_and_shares": "Hirshfeld's and Voronoi's, in our DFT code", "by_charge": {"+2": {"nearest_atoms_Å": {"Al": [2.78, 2.79, 2.82, 2.83], "As": [2.89, 2.91], "Sb": [2.92, 2.95, 2.97, 3.0]}, "largest_move_of_a_host_atom_Å": 0.22, "the_cell's_moment_μB": 2, "moment_on_the_guest_μB": 1.6, "highest_filled_orbital": {"eV": -0.42, "percent_on_the_guest": 6}, "lowest_empty_orbital": {"eV": 1.51, "percent_on_the_guest": 22}}, "+1": {"nearest_atoms_Å": {"Al": [2.74, 2.75, 2.75, 2.75], "As": [2.91, 2.92], "Sb": [2.97, 2.98, 2.98, 2.98]}, "largest_move_of_a_host_atom_Å": 0.13, "the_cell's_moment_μB": 3, "moment_on_the_guest_μB": 1.99, "highest_filled_orbital": {"eV": 0.27, "percent_on_the_guest": 52}, "lowest_empty_orbital": {"eV": 1.75, "percent_on_the_guest": 3}}}}}, "structure": {"host": {"relaxed_in": "r²SCAN+rVV10", "relaxed_by": "our DFT code", "cell": {"a": 4.179, "c": 5.918}, "sites": [["Al", "2g", 0, 0.5, 0.2691], ["Sb", "1a", 0, 0, 0], ["As", "1c", 0.5, 0.5, 0.5]], "starting_structure": "an ordered model of a disordered alloy, made by putting other elements into a structure from the Materials Project or the Crystallography Open Database and relaxing it with the learned potential PET-OMat"}, "defect_in_r²SCAN+rVV10": {"supercell_vectors_Å": [[-4.179, -8.358, -5.918], [4.179, -8.358, 5.918], [-8.358, 4.179, 5.918]], "the_16_nearest_atoms_from_the_guest_by_charge_Å": {"+2": [["Al", -2.22, -0.02, 1.63], ["Al", -0.02, -2.21, -1.67], ["Al", -0.04, 2.23, -1.71], ["Al", 2.24, -0.04, 1.7], ["As", 0.0, -0.01, 2.89], ["As", 0.0, 0.02, -2.91], ["Sb", 2.07, 2.07, -0.01], ["Sb", 2.1, -2.1, -0.01], ["Sb", -2.11, 2.1, -0.02], ["Sb", -2.13, -2.13, -0.03], ["Al", -0.02, 2.1, 4.28], ["Al", -0.01, -2.12, 4.29], ["Al", -2.12, -0.01, -4.3], ["Al", 2.11, 0.01, -4.33], ["Al", 2.05, 4.17, 1.6], ["Al", 2.07, -4.19, 1.61]], "+1": [["Al", -2.2, 0.0, 1.63], ["Al", 2.19, 0.0, 1.65], ["Al", 0.0, -2.19, -1.66], ["Al", 0.0, 2.19, -1.65], ["As", -0.01, -0.01, 2.92], ["As", 0.01, 0.01, -2.92], ["Sb", 2.11, -2.11, 0.0], ["Sb", 2.11, 2.11, -0.01], ["Sb", -2.12, 2.11, -0.01], ["Sb", -2.11, -2.12, -0.02], ["Al", -0.01, 2.1, 4.28], ["Al", -2.1, 0.0, -4.3], ["Al", -0.01, -2.11, 4.3], ["Al", 2.1, 0.01, -4.32], ["Al", 2.06, 4.19, 1.6], ["Al", 2.07, -4.19, 1.61]]}}}, "notes": {"on all the methods": ["Charges from +4 to 0 were calculated, in a supercell of 48 atoms whose images lie 11.1 Å apart. There, at one mean-value k-point, away from Γ, VASP relaxed 120 defect structures with PBEsol, and then, with r²SCAN+rVV10, the best at each charge that the defect held. A relaxation stops, often at its first step in the second functional, once it is predicted to gain under 4 meV more in the first or 8 meV in the second (16 after its first step), and that gain is counted. One that runs out of steps may have up to 50 meV left. The size correction (after Kumagai and Oba) uses a static permittivity of 11.1 to 11.2 by axis. Of the structures in PBEsol, 88 began from random places, at charges of +3, +2, +1 and 0. An earlier best structure at each such charge was also relaxed further in PBEsol, towards a tolerance of 0.2 meV. Where PBEsol left other forms near the best there, the lowest few were relaxed in r²SCAN+rVV10 too. Last, two in PBEsol began from the best structure of a nearby charge. That stage found no clearly lower state that is counted.", "Only its likeliest places and some random ones were calculated, so a lower one may have been missed.", "A guest that takes a host atom's site, and leaves that atom between the others, can count as this defect too, but the search often misses such forms. The values aren't compared with those of the two as separate defects, which may cost less.", "Only the nearest neighbours are listed, so longer bonds may be left out.", "Every value leaves out spin–orbit coupling, which in r²SCAN+rVV10 narrows the host's gap by 0.17 eV (17%).", "The host was relaxed with its symmetry kept. On a coarser k-mesh that both codes took, VASP's gap with the supercell's PAW files differs from our DFT code's in HSE06 by +0.025 eV (+1.9%), and in DD-RSH-CAM by +0.101 eV (+7.2%). The conduction-band bottom is set by our DFT code's gap, so depths below it from VASP's cells would change by as much against VASP's own.", "DD-RSH-CAM's share of exact exchange comes from the electronic permittivity in r²SCAN, and wasn't made self-consistent. Fitted to the screening in the random-phase approximation on r²SCAN's bands, its inverse range is 1.17 Å⁻¹.", "The search can still miss a lower structure. In 91 settled defects of a random sample, twelve further random starting structures at each charge that they held lowered the least energy at some Fermi level by over 0.1 eV in 11, in r²SCAN's first supercell. The median of those falls was 0.4 eV (17% of the gap), and the largest 1.9 eV. Counting unstable charges too, 27 of 424 states fell by over 0.1 eV. This record's search had one more round than was tested there, and how often that still misses a structure wasn't measured.", "To scale any error here, 0.1 eV is 7.5% of this crystal's gap in HSE06. The tests and other runs of ours that the methods' notes cite mostly used earlier builds of the programs."], "on r²SCAN+rVV10": ["Aligned by the mean electrostatic potential, HSE06's valence-band top lies 0.25 eV below r²SCAN+rVV10's, and its conduction-band bottom 0.06 eV above r²SCAN+rVV10's, whose gap is 1.02 eV with the supercell's settings. Unless it is said below, a deep level stays put while those edges move, so its depth changes by that edge's shift.", "With r²SCAN+rVV10, VASP also relaxed the states that are stable or nearly so in a larger supercell, of 96 atoms whose images lie 14.5 Å apart, and corrected them likewise. That changed their energies by −0.07 eV at +2, +0.03 eV at +1 and +0.15 eV at 0. In that cell they and the perfect crystal were last relaxed with four k-points in place of one, which by itself changed their energies by up to 0.04 eV, except that a state with a trapped or a widely spread carrier kept one, and takes that change from a state without it. The results include those changes, while the structures and the relaxation that follows a capture are the first cell's. Any other charge takes the change of the nearest one that was repeated. Counting from the valence-band top, the first cell alone gave (+2/+1) at 0.36 eV; (+1/0) not settled. A still larger cell might move (+2/+1) by up to as much again, either way.", "The level (+1/0) isn't given: a further electron may well be held like the one before it, but this method can't show how deeply. It isn't known whether the defect can turn negative.", "At a charge of +2, with two unpaired electrons and 95% of the atoms' spin on one Ti, it has 4 Al at 2.76 to 2.82 Å, 2 As at 2.90 Å and 4 Sb at 2.93 to 3.01 Å. At a charge of +1, with three unpaired electrons and 92% of the atoms' spin on one Ti, it has 4 Al at 2.74 Å, 2 As at 2.92 Å and 4 Sb at 2.99 Å.", "These energies put the crystal 37 meV per atom above its competing phases of other formulas, so it is taken as level with them, which narrows the chemical potentials' range or fixes them. From its element at 0 K, whatever else that would form, it costs 1.17 eV less.", "At a charge of +2 the defect can capture an electron from the conduction-band bottom, which frees 0.87 eV. The atoms then move, by 1.3 amu^½ Å in mass-weighted distance, and give 0.10 eV to phonons, so the emission peaks at 0.78 eV. Of that relaxation, 0.02 eV is the correction for the cell's size, mostly for the ions' polarisation beyond it. The motion and its forces are only those within the cell. They relax too little within the cell for the phonons' energy to be told from noise, but by a classical estimate the band is 0.17 eV wide at half its height at 300 K. As it came, that energy is 35 meV, for a Huang–Rhys factor of 2.8, which is only for information. The two states' parabolas cross 1.6 eV up, which is the classical barrier to capture without light. Any error in HSE06's gap passes into these energies. This isn't the light of a transition within Ti's own d or f shells, which wasn't calculated. With so little relaxation the barrier can't be told from noise either. In our tests of an earlier version of this method in GaN, emission peaks were 0.15 to 0.9 eV too low, or 4 to 26% of its gap.", "Where Ti has a partly filled d or f shell, its levels are less sure, since r²SCAN misplaces such a shell.", "These further numbers aren't settled. By r²SCAN+rVV10's own states, at +4, +3, +2, +1 and 0, (+1/0) lies 0.29 eV inside the conduction band. A carrier in a wide orbital is counted from its band edge there, and moves with it from r²SCAN to HSE06. The energy of so spread an electron depends on the cell. At its one k-point, the perfect crystal's lowest empty level lies 0.46 eV above the conduction-band bottom.", "These numbers aren't settled, and are only for information. With the Fermi level at the valence-band top, the formation energy came out at 2.41 eV or less at a charge of 0. A bound isn't a run's energy, but that of the next charge with a weakly bound carrier added.", "With the Fermi level at the valence-band top, the formation energy is 1.78 eV at a charge of +4. By these runs that charge is never stable, and in a larger cell the defect may not keep it.", "The size correction reaches 1.8 eV in the first supercell, so the energy at a charge of +3 is less sure.", "The chemical potentials rest on energies at 0 K in r²SCAN+rVV10, by our DFT code, of the elements, the host and any competing phases, each relaxed within its symmetry and searched for lower magnetic states in small cells. Those phases were picked from lists of known and predicted crystals by earlier calculations and learned potentials' estimates, so one may have been missed. Unmeasured cells that seem to be only the host with a little of the guest weren't counted."], "on HSE06": ["Our DFT code then relaxed the perfect cell and six of the defect's structures in HSE06, on the same lattice but without dispersion forces. The perfect cell's atoms moved by up to 0.01 Å, which gained 0.01 eV, and the defect's structures were given the same moves beforehand. The valence-band top and the gap of 1.34 eV are HSE06's by our DFT code for the crystal's own cell, whose atoms were relaxed likewise, but on a k-mesh and with its symmetry kept. That widened the gap by 0.01 eV.", "At each structure's end our DFT code searched for a lower electronic state, with the net spin free. The atoms were held in that search, so it can miss a state that is lower only once they have moved. For the states that count it found none more than 0.03 eV lower.", "With r²SCAN+rVV10, VASP also relaxed the states that are stable or nearly so in a larger supercell, of 96 atoms whose images lie 14.5 Å apart, and corrected them likewise. That changed their energies by −0.07 eV at +2, +0.03 eV at +1 and +0.15 eV at 0. In that cell they and the perfect crystal were last relaxed with four k-points in place of one, which by itself changed their energies by up to 0.04 eV, except that a state with a trapped or a widely spread carrier kept one, and takes that change from a state without it. HSE06 wasn't run in that cell, and its energies at those charges are given the same changes. A still larger cell might move a level by up to as much again, either way. Any other charge takes the change of the nearest one that was repeated.", "As the Fermi level rises through the gap, the defect's charge goes from +2 to +1, then 0. (+2/+1) lies 0.51 eV above the valence-band top and 0.83 eV below the conduction-band bottom. (+1/0) isn't settled: at a charge of 0, a further electron may well be held like the one before it, but this method can't show by how much. It isn't known whether the defect can turn negative.", "Counting from the valence-band top, the study from r²SCAN+rVV10's energies, in HSE06's gap of 1.33 eV on r²SCAN's structure, has (+2/+1) at 0.46 eV; (+1/0) not settled.", "At a charge of +2, with two unpaired electrons and 77% of the atoms' spin on one Ti, it has 4 Al at 2.77 to 2.83 Å, 2 As at 2.90 Å and 4 Sb at 2.91 to 2.99 Å. At a charge of +1, with three unpaired electrons and 65% of the atoms' spin on one Ti, it has 4 Al at 2.75 Å, 2 As at 2.91 Å and 4 Sb at 2.97 Å.", "In HSE06 some of the charge is in a band at a charge of 0, so that state is left out.", "The defect's own relaxation in HSE06 gained 0.01 eV at +4, 0.01 eV at +3, 0.01 eV at +2 and 0.01 eV at +1.", "At a charge of +2 the defect can capture an electron from the conduction-band bottom, which frees 0.83 eV. The atoms then move, by 1.4 amu^½ Å in mass-weighted distance, and give 0.12 eV to phonons, so the emission peaks at 0.71 eV. Of that relaxation, 0.03 eV is the correction for the cell's size, mostly for the ions' polarisation beyond it. The motion and its forces are only those within the cell. By the forces that set off that motion, the phonons' mean energy is 35 meV, and so the Huang–Rhys factor is 3.4. That makes the band 0.15 eV wide at half its height in the cold, and 0.20 eV at 300 K. The two states' parabolas cross 1.1 eV up, which is the classical barrier to capture without light. Any error in HSE06's gap passes into these energies. Stiff modes rule the phonons' mean energy, so the Huang–Rhys factor is a lower bound. This isn't the light of a transition within Ti's own d or f shells, which wasn't calculated. This hybrid's light, as it's calculated here, wasn't checked against measurement.", "Where Ti has a partly filled d or f shell, its levels are less sure, since its starting structures and spins come from semilocal functionals, and a hybrid too can misplace such a shell.", "These further numbers aren't settled. A state at a charge of 0 isn't counted, since some of the charge is in a band. If it is counted, then by HSE06's own states, at +4, +3, +2, +1 and 0, (+1/0) lies 0.23 eV inside the conduction band. The energy of so spread an electron depends on the cell. At its one k-point, the perfect crystal's lowest empty level lies 0.49 eV above the conduction-band bottom, and the electron gains up to 0.11 eV by exchange with itself."], "on DD-RSH-CAM": ["Our DFT code then relaxed the perfect cell and six of the defect's structures in DD-RSH-CAM, on the same lattice but without dispersion forces. The perfect cell's atoms moved by up to 0.01 Å, which gained 0.00 eV, and the defect's structures were given the same moves beforehand. The valence-band top and the gap of 1.42 eV are DD-RSH-CAM's by our DFT code for the crystal's own cell, whose atoms were relaxed likewise, but on a k-mesh and with its symmetry kept. That widened the gap by 0.01 eV. DD-RSH-CAM's share of exact exchange falls from 100% at short range to 11% at long range, which is the inverse of the crystal's electronic permittivity, and is half way between at 0.4 Å.", "At each structure's end our DFT code searched for a lower electronic state, with the net spin free. The atoms were held in that search, so it can miss a state that is lower only once they have moved. For the states that count it found none more than 0.03 eV lower.", "With r²SCAN+rVV10, VASP also relaxed the states that are stable or nearly so in a larger supercell, of 96 atoms whose images lie 14.5 Å apart, and corrected them likewise. That changed their energies by −0.07 eV at +2, +0.03 eV at +1 and +0.15 eV at 0. In that cell they and the perfect crystal were last relaxed with four k-points in place of one, which by itself changed their energies by up to 0.04 eV, except that a state with a trapped or a widely spread carrier kept one, and takes that change from a state without it. DD-RSH-CAM wasn't run in that cell, and its energies at those charges are given the same changes. A still larger cell might move a level by up to as much again, either way. Any other charge takes the change of the nearest one that was repeated.", "As the Fermi level rises through the gap, the defect's charge goes from +2 to +1, then 0. (+2/+1) lies 0.69 eV above the valence-band top and 0.73 eV below the conduction-band bottom. (+1/0) isn't settled: at a charge of 0, a further electron may well be held like the one before it, but this method can't show by how much. It isn't known whether the defect can turn negative.", "Counting from the valence-band top, the study from r²SCAN+rVV10's energies, in HSE06's gap of 1.3 eV, has (+2/+1) at 0.46 eV; (+1/0) not settled. That puts (+2/+1) 0.87 eV below HSE06's conduction-band bottom.", "At a charge of +2, with two unpaired electrons and 80% of the atoms' spin on one Ti, it has 4 Al at 2.78 to 2.83 Å, 2 As at 2.90 Å and 4 Sb at 2.92 to 3.00 Å. At a charge of +1, with three unpaired electrons and 66% of the atoms' spin on one Ti, it has 4 Al at 2.75 Å, 2 As at 2.91 Å and 4 Sb at 2.98 Å.", "In DD-RSH-CAM some of the charge is in a band at a charge of 0, so that state is left out.", "The defect's own relaxation in DD-RSH-CAM gained 0.01 eV at +4, 0.01 eV at +3, 0.01 eV at +2 and 0.01 eV at +1.", "At a charge of +2 the defect can capture an electron from the conduction-band bottom, which frees 0.73 eV. The atoms then move, by 1.4 amu^½ Å in mass-weighted distance, and give 0.12 eV to phonons, so the emission peaks at 0.61 eV. Of that relaxation, 0.03 eV is the correction for the cell's size, mostly for the ions' polarisation beyond it. The motion and its forces are only those within the cell. By the forces that set off that motion, the phonons' mean energy is 36 meV, and so the Huang–Rhys factor is 3.5. That makes the band 0.16 eV wide at half its height in the cold, and 0.20 eV at 300 K. The two states' parabolas cross 0.75 eV up, which is the classical barrier to capture without light. Any error in DD-RSH-CAM's gap passes into these energies. Stiff modes rule the phonons' mean energy, so the Huang–Rhys factor is a lower bound. This isn't the light of a transition within Ti's own d or f shells, which wasn't calculated. This hybrid's light, as it's calculated here, wasn't checked against measurement.", "Where Ti has a partly filled d or f shell, its levels are less sure, since its starting structures and spins come from semilocal functionals, and a hybrid too can misplace such a shell.", "These further numbers aren't settled. A state at a charge of 0 isn't counted, since some of the charge is in a band. If it is counted, then by DD-RSH-CAM's own states, at +4, +3, +2, +1 and 0, (+1/0) lies 0.14 eV inside the conduction band. The energy of so spread an electron depends on the cell. At its one k-point, the perfect crystal's lowest empty level lies 0.47 eV above the conduction-band bottom, and the electron gains up to 0.18 eV by exchange with itself."]}, "run_times": ["HSE06 single point, with a search for lower states, in our DFT code, 2 runs (48 to 49 atoms): 248 to 367 s each on 8 vCPUs (AMD EPYC, Intel Xeon).", "HSE06 relaxation, with a search for lower states, in our DFT code, 7 runs (48 to 49 atoms): 83 to 1,172 s each on 8 vCPUs (AMD EPYC, Intel Xeon).", "HSE06 band edges of the host in our DFT code, 2 runs (4 atoms): 7 to 8 s each on 16 vCPUs (AMD EPYC).", "HSE06 relaxation of the host's own cell in our DFT code (4 atoms): 9 s on 8 vCPUs (AMD EPYC).", "DD-RSH-CAM single point, with a search for lower states, in our DFT code, 2 runs (48 to 49 atoms): 157 to 282 s each on 8 vCPUs (AMD EPYC).", "DD-RSH-CAM relaxation, with a search for lower states, in our DFT code, 7 runs (48 to 49 atoms): 157 to 1,394 s each on 8 vCPUs (Intel Xeon).", "DD-RSH-CAM band edges of the host in our DFT code, 2 runs (4 atoms): 8 to 14 s each on 16 vCPUs (AMD EPYC, Intel Xeon).", "DD-RSH-CAM relaxation of the host's own cell in our DFT code (4 atoms): 16 s on 8 vCPUs (Intel Xeon).", "HSE06 single point of a reference in our DFT code (2 atoms): 21 s on 8 vCPUs (AMD EPYC).", "r²SCAN+rVV10 single point, with a search for lower states, in our DFT code, 3 runs (48 to 49 atoms): 30 to 137 s each on 8 vCPUs (AMD EPYC, Intel Xeon).", "r²SCAN+rVV10 single point of a reference in our DFT code (2 atoms): 9 s on 8 vCPUs (AMD EPYC)."]}